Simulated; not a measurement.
{"formula": "C18H10Cl2N2", "space_group": "P2_1/c", "property": "electric field gradients and quadrupole couplings", "method": {"name": "r²SCAN+rVV10", "program": "dft", "known_error": "In our tests on 74 crystals, 83 quadrupole couplings of various elements lay typically 10% from the measured ones, and within 25% four times in five, though small ones can be far off."}, "notes": ["The gradients are for atoms at rest. Vzz is the tensor's principal value of largest size. A coupling is the size of eQVzz/h, for the isotope's tabulated quadrupole moment Q (Stone, IAEA, INDC(NDS)-0833, 2021). A site's number counts its element's sites in the structure's order.", "Our tests had no ²H, and no ¹⁴N in a molecule. Where water or a CH₃, NH₃ or NH₄ group turns, a measured coupling is an average, and can be far smaller.", "The remaining notes are on the crystal's structure and ground state.", "In a crystal of molecules, the gap in r²SCAN+rVV10 was typically 35 to 45% narrower than by G₀W₀ in our tests."], "caution": "Some of these results are doubtful; see the notes after them.", "structure": {"cell": {"a": 14.649, "b": 5.768, "c": 7.663, "beta": 100.07}, "sites": [["C", "4e", 0.04, 0.2201, 0.463], ["C", "4e", 0.0503, 0.6594, 0.1105], ["C", "4e", 0.0907, 0.0574, 0.5753], ["C", "4e", 0.1846, 0.0542, 0.6709], ["C", "4e", 0.197, 0.6618, 0.2602], ["C", "4e", 0.2583, 0.2104, 0.6837], ["C", "4e", 0.2815, 0.7238, 0.3626], ["C", "4e", 0.3422, 0.1449, 0.7851], ["C", "4e", 0.3544, 0.5684, 0.3733], ["H", "4e", 0.0697, 0.1147, 0.9352], ["H", "4e", 0.1037, 0.5598, 0.7769], ["H", "4e", 0.2514, 0.1245, 0.115], ["H", "4e", 0.2913, 0.611, 0.9304], ["H", "4e", 0.4212, 0.6121, 0.4506], ["N", "4e", 0.116, 0.7125, 0.7207], ["Cl", "4e", 0.4361, 0.1664, 0.3057]], "relaxed_in": "r²SCAN+rVV10", "starting_structure": "a measured one from the Crystallography Open Database"}, "values": {"sites": {"C1": {"Vzz_1e21_V_per_m2": 1.7, "asymmetry": 0.15}, "C2": {"Vzz_1e21_V_per_m2": -2.43, "asymmetry": 0.09}, "C3": {"Vzz_1e21_V_per_m2": 1.66, "asymmetry": 0.33}, "C4": {"Vzz_1e21_V_per_m2": 1.57, "asymmetry": 0.44}, "C5": {"Vzz_1e21_V_per_m2": -2.77, "asymmetry": 0.15}, "C6": {"Vzz_1e21_V_per_m2": 2.21, "asymmetry": 0.15}, "C7": {"Vzz_1e21_V_per_m2": 2.22, "asymmetry": 0.26}, "C8": {"Vzz_1e21_V_per_m2": -3.17, "asymmetry": 0.94}, "C9": {"Vzz_1e21_V_per_m2": 2.68, "asymmetry": 0.3}, "H1": {"Vzz_1e21_V_per_m2": 2.88, "asymmetry": 0.07, "isotope": "2H", "quadrupole_coupling_size_MHz": 0.199, "highest_NQR_line_MHz": 0.153}, "H2": {"Vzz_1e21_V_per_m2": 3.58, "asymmetry": 0.17, "isotope": "2H", "quadrupole_coupling_size_MHz": 0.247, "highest_NQR_line_MHz": 0.196}, "H3": {"Vzz_1e21_V_per_m2": 2.84, "asymmetry": 0.07, "isotope": "2H", "quadrupole_coupling_size_MHz": 0.196, "highest_NQR_line_MHz": 0.151}, "H4": {"Vzz_1e21_V_per_m2": 2.86, "asymmetry": 0.07, "isotope": "2H", "quadrupole_coupling_size_MHz": 0.198, "highest_NQR_line_MHz": 0.152}, "H5": {"Vzz_1e21_V_per_m2": 2.85, "asymmetry": 0.07, "isotope": "2H", "quadrupole_coupling_size_MHz": 0.197, "highest_NQR_line_MHz": 0.152}, "N": {"Vzz_1e21_V_per_m2": -8.09, "asymmetry": 0.13, "isotope": "14N", "quadrupole_coupling_size_MHz": 4.0, "highest_NQR_line_MHz": 3.13}, "Cl": {"Vzz_1e21_V_per_m2": 35.3, "asymmetry": 0.11, "Vzz_axis": "towards a neighbouring C", "isotope": "35Cl", "quadrupole_coupling_size_MHz": 69.8, "highest_NQR_line_MHz": 35.0}}}, "ground_state": {"method": "r²SCAN+rVV10", "program": "dft", "energy_above_hull_meV_per_atom": 255, "magnetic_order": "none"}, "notes_on_the_results": {"notes": ["Among the atoms of Cl, Vzz lies along 2 different directions.", "By Löwdin's projections, Cl's p orbital along the axis of Vzz holds 1.27 electrons, and the two across it 1.94 each on average. These counts move charge from anions to cations, so they compare only between sites with like neighbours, and to about 0.03 electron. In our tests such counts followed large changes of a gradient, but not always those of about 10%.", "Where the asymmetry is near 1, Vzz's sign and axis say little."]}, "run_times": {"this_property": ["r²SCAN+rVV10 single point with electric field gradients (64 atoms, 72 k-points): 15 s on 16 vCPUs (AMD EPYC).", "r²SCAN+rVV10 single point (64 atoms, 72 k-points): 31 s on 16 vCPUs (AMD EPYC).", "Together these used 12 vCPU-minutes."]}}